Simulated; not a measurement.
{"formula": "LiSrSb", "space_group": "Pnma", "property": "relaxed structure and formation energy", "method": {"name": "r²SCAN+rVV10", "program": "dft", "known_error": "On compounds with a large volume per atom in our tests, it missed measured formation enthalpies by 0.06 eV per atom and volumes by 1.7% on average. Its competing phases and elements may have used one too. Put on one zero, their energies agreed within 0.13 meV per atom in nine of ten, but about one magnetic run in fifty ended in another state."}, "notes": ["A learned potential took the relaxation's first steps, and DFT finished it. No distortion of lower symmetry was looked for, except any that an order of spins or orbitals brings, so the crystal may be unstable against one.", "The values with spin–orbit coupling rest on a further run, with no atom moved. All the others leave it out.", "The hull is built from a list of measured and predicted phases of these elements, in the same method. Most of those were relaxed by a learned potential and then loosely by DFT, which in a few left the potential's cell as it was.", "Without spin–orbit coupling, a narrow gap in r²SCAN+rVV10 of a compound of Sb, Te, Hg or Tl can be too wide as well as too narrow.", "With spin–orbit coupling a gap in r²SCAN+rVV10 is usually too narrow, so it needn't be nearer the real one than the gap without."], "values": {"formation_energy_eV_per_atom": -1.14, "energy_above_hull_meV_per_atom": 0, "cohesive_energy_eV_per_atom": 3.26, "band_gap_eV": 1.0, "gap_is_direct": true, "least_direct_gap_eV": 1.0, "density_g_per_cm3": 4.41, "volume_Å3_per_atom": 27.14, "magnetic_order": "none", "formation_energy_with_spin_orbit_eV_per_atom": -1.14, "band_gap_with_spin_orbit_eV": 0.84, "least_direct_gap_with_spin_orbit_eV": 0.84, "dimensions_of_bonding": 3, "is_polar": false, "nearest_neighbours_Å": {"Li–Sb": 2.84, "Li–Sr": 3.29}, "neighbours": {"Li": "4 Sb (2 at 2.84, 1 at 2.95 and 1 at 3.07 Å), 6 Sr at 3.29 to 3.79 Å and 2 Li at 3.73 Å", "Sr": "6 Li at 3.29 to 3.79 Å and 6 Sb at 3.36 to 3.72 Å", "Sb": "4 Li (2 at 2.84, 1 at 2.95 and 1 at 3.07 Å) and 6 Sr at 3.36 to 3.72 Å"}, "lowest_mixture_of_other_formulas": [{"formula": "Li4SrSb2", "space_group": "R-3m", "share_of_atoms": 0.583, "formation_energy_eV_per_atom": -0.909, "structure_is_by_analogy": true}, {"formula": "Sr3Sb2", "space_group": "Pnma", "share_of_atoms": 0.417, "formation_energy_eV_per_atom": -1.257, "structure_is_by_analogy": true}], "energy_above_that_mixture_meV_per_atom": -86}, "measured": ["Measured at an unlisted temperature: a = 8.044 Å, b = 4.816 Å and c = 8.455 Å (Gupta and Ganguli, Journal of Solid State Chemistry 179, 1318, 2006; COD 1528545). The relaxed volume is 0.6% smaller. In the measured cell, the relaxed fractional coordinates put every atom within 0.02 Å of its measured place.", "Measured: volume 27.29 Å³/atom (diffraction)."], "structure": {"cell": {"a": 8.026, "b": 4.814, "c": 8.43}, "sites": [["Li", "4c", 0.1588, 0.25, 0.0757], ["Sr", "4c", 0.0033, 0.25, 0.7079], ["Sb", "4c", 0.2767, 0.25, 0.4067]], "relaxed_in": "r²SCAN+rVV10", "before_relaxation": {"source": "a measured one from the Crystallography Open Database", "space_group": "Pnma", "cell": {"a": 8.044, "b": 4.816, "c": 8.455}, "sites": [["Li", "4c", 0.161, 0.25, 0.0757], ["Sr", "4c", 0.0034, 0.25, 0.7091], ["Sb", "4c", 0.2752, 0.25, 0.4073]]}}, "notes_on_the_results": {"notes": ["The formation energy is relative to bcc Li, fcc Sr (ferromagnetic in r²SCAN+rVV10, unlike the real metal; the moments lower it by about 8 meV per atom) and rhombohedral Sb.", "Another structure of this formula, one built by analogy with a form of LiBaSb, in space group P6_3/mmc, lies 10 meV per atom above the crystal.", "The relaxed crystal is itself among the listed phases, one from the Materials Project, and the Materials Project or the COD lists a sample in its space group.", "No moments survive from a start with parallel spins.", "The band gap is direct, at Γ."]}, "run_times": {"relaxation_and_ground_state": ["r²SCAN+rVV10 single point, 3 runs (12 atoms): from 8 s (24 k-points) to 26 s (128 k-points) on 4 vCPUs (AMD EPYC), summing to 46 s.", "r²SCAN+rVV10 relaxation (12 atoms, 45 k-points, 4 steps): 6 s on 16 vCPUs (AMD EPYC).", "r²SCAN+rVV10 single point with band energies (12 atoms, 45 k-points, bands at 55 k-points): 10 s on 16 vCPUs (AMD EPYC).", "r²SCAN+rVV10 single point with band energies (12 atoms, 45 k-points, bands at 4 k-points): 10 s on 4 vCPUs (AMD EPYC).", "r²SCAN+rVV10+SOC single point with band energies, 2 runs (12 atoms, 24 k-points): 9 s (bands at 12 k-points) and 11 s (with a search for the band edges over many further k-points) on 16 vCPUs (AMD EPYC).", "Together these used 13 vCPU-minutes."]}}